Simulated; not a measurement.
{"subject": "A step of wet etching: the Si–N bond of SiF₃–N(SiH₃)₂, attacked in water by water, helped by acetic acid, with 3 further water molecules", "context": "The cluster is a free molecule that stands for one site of silicon nitride, with no lattice to hold it. The etchant is met in etchants and developers with acetic acid. Clusters and etchants are crossed systematically, so this needn't be a workable etch, and one step's rate isn't a film's etch rate.", "cluster_smiles": "F[Si:1](F)(F)[N:2]([SiH3])[SiH3]", "etchant_smiles": "[OH2:3].CC(O)=O", "numbered_atoms": "1 is the centre, 2 leaves it, and 3 or an atom like it attacks. Protons on N, O, S and halogens are free to move, so the names are of the starting forms.", "total_charge": 0, "method": {"search": "A learned potential (OrbMol-v2), with a correction for the solvent that we fitted to DFT, searched at random for the complexes, intermediates and saddles, with protons passing directly or by way of the other molecules. It kept only paths on which the named etchant breaks the named bond, though a water may bind the centre too, and which leave the cluster's other bonds whole. So an attack by another of the molecules, on another bond or on a capping group may be faster. Most of that search ran on a quicker network that we taught to copy the potential, which then refined the lowest. All structures are closed shells, so no path by way of radicals, or of the solid's own electrons and holes, was searched.", "structures_and_vibrations": "B3LYP-D4 in PySCF, in a C-PCM continuum of water with SMD's radii (but at least 2 Å for metals), then converged the lowest candidates, followed each saddle downhill to both its ends by relaxations in short steps, and gave the vibrations, by differences of its forces. Its basis is def2-SVP on H to F, and def2-TZVP on heavier atoms without the main groups' f functions, with diffuse functions on N, chalcogens and halogens. Every structure, vibration and energy here is from DFT or beyond. ", "energies": "Final energies are single points by PySCF, in the def2-TZVPD basis with density fitting, in SMD's continuum of water at 25 °C, with SMD18's radii for Br and I and at least 2 Å for each metal. Elements past Kr have def2's scalar-relativistic core potentials, and there is no other relativity, no spin–orbit coupling and no counterpoise correction. The second continuum is C-PCM, with 1.2 times the van der Waals radii (1.32 Å for H, and at least 2.4 Å for metals) and no surface tensions. The values in a vacuum are on the same structures. There most ions with two or more negative charges don't bind their last electrons, which only the basis holds in. CCSD(T) is a composite estimate of its basis limit in a vacuum, with ωB97M-V's solvation energy added: Hartree–Fock in quadruple zeta, MP2's correlation extrapolated from triple and quadruple zeta (both by PySCF), and Psi4's DLPNO-CCSD(T) less its local MP2 in triple zeta, with its normal cut-offs, but for a tight one on pairs and looser ones on triples. The bases are jun-cc-pV(n+d)Z for H, B to F and Al to Cl, cc-pwCVnZ for the d block, and aug-cc-pwCVnZ less its highest diffuse shell for the heavier p block, with core potentials from Cu on. The d block's outer cores and the heavier p block's d shells are correlated, and other cores are frozen. On 14 small reactions of ours, the local approximation was 0.014 eV (0.6% of their mean size) from canonical CCSD(T) on average, and at most 0.04 eV (3%), and bound every complex a little too weakly.", "charges_and_bond_orders": "Charges, Wiberg's bond orders (both in intrinsic atomic orbitals) and frontier levels are ωB97M-V's in SMD. Atoms are numbered by their lines in that point's own structure, and angles are in degrees.", "free_energies": "A free energy adds to each method's energy the zero-point and thermal terms of a rigid rotor and harmonic oscillator, with Grimme's free-rotor entropy for soft modes, at 1 mol/L. Each state is the lowest arrangement that was found for it, with no symmetry number or entropy of conformers, so values are for one bond. Changes of conformer and of hydrogen bonds, the moves of protons away from an intermediate's centre or within the reactants' and products' complexes, and a metal's uptake of water are all taken to be fast.", "barriers_and_rates": "The barrier is the largest rise in free energy along the path, from the separate reactants, their complex, or any intermediate that is reached before that rise's top. B3LYP-D4, with estimated thermal terms, judges which minima off the path are so reached. But where such a minimum seemed deep enough to raise the barrier, and its way in lay within about 30 kJ/mol of that top, ωB97M-V at 25 °C settles it for all methods. Every method's barrier is along the path that is lowest by ωB97M-V, which needn't be its own lowest. Rates are Eyring's, with no tunnelling or recrossing. The continuum is that of pure water at 25 °C at every temperature, which is a rough stand-in for a hot or concentrated bath, and its own entropy is counted in the energy. Bringing molecules together costs a gas's entropy here, so a barrier from the separate reactants probably grows too fast with temperature, by roughly 15 kJ/mol in 100 K, and these rates give no reliable activation energy."}, "known_errors": "These calculations missed their check against measurements, in every method. On 31 measured rates of molecules in water, ωB97M-V's barriers are 13 kJ/mol (17%) off on average, which is over a hundredfold in rate. It orders 49 of 53 clearly different pairs of molecules' rates rightly, but its differences are about as far off as the measured ones are large. Against 19 etch rates of Si, Ge and their compounds, each taken as one site's barrier, it's 27 kJ/mol (30%) off, and orders only 16 of 21 clear pairs rightly, so it doesn't predict selectivities. Its 22 activation energies are 30 kJ/mol (51%) too low on average. No molecule tested an oxidation, fluoride's attack on Si, or any bond of Si or Ge but Si–O, and nothing tested HfO₂, ZrO₂, a low-k film or any III–V compound but AlN. For Si–N bonds, ωB97M-V's barriers are 38 kJ/mol (40%) too low on average against six etch rates of silicon nitride, and they wrongly make it faster than silica in dilute HF. Water's own path also runs in such a bath, so a barrier above water's doesn't mean that this etchant slows the step. In our own tests, three new searches in place of the one, with an earlier and less thorough way of following them up, moved 102 barriers by 4 kJ/mol (6%) on average, 13 of them by over 10, and by at most 26. Converging and vibrating the structures again in a triple-zeta basis on every atom moved 21 smaller cases' barriers by 1.2 kJ/mol (1.4%) on average, and by at most 4. The forces leave out the grid's response. Adding it, on a finer grid, moved 34 structures' free energies by 0.3 kJ/mol on average (0.4% of a typical barrier), and by at most 3.", "separate_reactants": {"about": "The zero of every level is the cluster alone at 1 mol/L, and the etchant together with its waters at 1 mol/L, each in the continuum. The etchant's waters are arranged as in a further search, for forms with fewer hydrogen bonds, whose softer vibrations lower the free energy. ", "cluster": {"centre": "Si2", "centre's_charge": 2.08, "centre's_neighbours": [{"atoms": "Si2–N5", "group": "N(Si)(Si), which leaves", "length_ang": 1.675, "bond_order": 0.83, "charge": -1.36, "hydrogen_bonds_accepted": 0}, {"atoms": "Si2–F1", "group": "F", "length_ang": 1.591, "bond_order": 0.66, "charge": -0.56, "hydrogen_bonds_accepted": 0, "angle_from_the_leaving_atom": 114}, {"atoms": "Si2–F3", "group": "F", "length_ang": 1.592, "bond_order": 0.65, "charge": -0.56, "hydrogen_bonds_accepted": 0, "angle_from_the_leaving_atom": 110}, {"atoms": "Si2–F4", "group": "F", "length_ang": 1.592, "bond_order": 0.66, "charge": -0.56, "hydrogen_bonds_accepted": 0, "angle_from_the_leaving_atom": 114}], "highest_filled_eV": -10.519, "lowest_empty_eV": 0.73}, "etchant_with_its_waters": {"molecules": "C₂H₄O₂ + 4 H₂O", "highest_filled_eV": -10.804, "imaginary_modes_counted_as_real_per_cm": ["11i"]}}, "mechanism": "associative: the centre takes a new group, and the bond breaks afterwards", "lowest_path_found": [{"point": "the reactants' complex", "molecules": "Si₃H₆NF₃ + C₂H₄O₂ + 4 H₂O", "free_energy_at_25_C_kJ_per_mol": {"ωB97M-V": 32.5, "PBE0-D3(BJ)": 36.9, "r²SCAN-D4": 30.9, "LC-ωPBE-D3(BJ)": 37.9, "ωB97M-V in C-PCM": 34.3}, "energy_without_thermal_terms_by_ωB97M-V_kJ_per_mol": -42.2, "centre": "Si2", "centre's_charge": 2.05, "centre's_neighbours": [{"atoms": "Si2–N5", "group": "N(Si)(Si), which leaves", "length_ang": 1.678, "bond_order": 0.83, "charge": -1.35, "hydrogen_bonds_accepted": 0}, {"atoms": "Si2–F1", "group": "F", "length_ang": 1.591, "bond_order": 0.65, "charge": -0.56, "hydrogen_bonds_accepted": 0, "angle_from_the_leaving_atom": 117}, {"atoms": "Si2–F3", "group": "F", "length_ang": 1.59, "bond_order": 0.66, "charge": -0.56, "hydrogen_bonds_accepted": 0, "angle_from_the_leaving_atom": 114}, {"atoms": "Si2–F4", "group": "F", "length_ang": 1.601, "bond_order": 0.64, "charge": -0.57, "hydrogen_bonds_accepted": 0, "angle_from_the_leaving_atom": 110}]}, {"point": "saddle 1", "what": "Between the two ends of its descents, Si2–O8 forms.", "unstable_mode_per_cm": "132i", "that_mode_mostly_changes": ["Si2–O8"], "free_energy_at_25_C_kJ_per_mol": {"ωB97M-V": 41.2, "PBE0-D3(BJ)": 46.7, "r²SCAN-D4": 40.3, "LC-ωPBE-D3(BJ)": 46.7, "ωB97M-V in C-PCM": 45.7}, "energy_without_thermal_terms_by_ωB97M-V_kJ_per_mol": -39.7, "centre": "Si2", "centre's_charge": 2.01, "centre's_neighbours": [{"atoms": "Si2–N5", "group": "N(Si)(Si), which leaves", "length_ang": 1.691, "bond_order": 0.81, "charge": -1.35, "hydrogen_bonds_accepted": 0}, {"atoms": "Si2–F1", "group": "F", "length_ang": 1.602, "bond_order": 0.64, "charge": -0.57, "hydrogen_bonds_accepted": 0, "angle_from_the_leaving_atom": 120}, {"atoms": "Si2–F3", "group": "F", "length_ang": 1.601, "bond_order": 0.64, "charge": -0.57, "hydrogen_bonds_accepted": 0, "angle_from_the_leaving_atom": 119}, {"atoms": "Si2–F4", "group": "F", "length_ang": 1.632, "bond_order": 0.59, "charge": -0.59, "hydrogen_bonds_accepted": 0, "angle_from_the_leaving_atom": 102}, {"atoms": "Si2–O8", "group": "OH₂", "length_ang": 2.342, "bond_order": 0.2, "charge": -0.72, "hydrogen_bonds_accepted": 1, "angle_from_the_leaving_atom": 87}]}, {"point": "intermediate 1", "what": "an adduct", "molecules": "Si₃H₈NOF₃ + C₂H₄O₂ + 3 H₂O", "free_energy_at_25_C_kJ_per_mol": {"ωB97M-V": 11.7, "PBE0-D3(BJ)": 10.1, "r²SCAN-D4": 3.4, "LC-ωPBE-D3(BJ)": 10.0, "ωB97M-V in C-PCM": 16.1}, "energy_without_thermal_terms_by_ωB97M-V_kJ_per_mol": -58.1, "centre": "Si2", "centre's_charge": 1.97, "centre's_neighbours": [{"atoms": "Si2–N5", "group": "N(Si)(Si), which leaves", "length_ang": 1.73, "bond_order": 0.75, "charge": -1.33, "hydrogen_bonds_accepted": 0}, {"atoms": "Si2–F1", "group": "F", "length_ang": 1.731, "bond_order": 0.46, "charge": -0.59, "hydrogen_bonds_accepted": 1, "angle_from_the_leaving_atom": 92}, {"atoms": "Si2–F3", "group": "F", "length_ang": 1.687, "bond_order": 0.51, "charge": -0.62, "hydrogen_bonds_accepted": 0, "angle_from_the_leaving_atom": 94}, {"atoms": "Si2–F4", "group": "F", "length_ang": 1.633, "bond_order": 0.61, "charge": -0.59, "hydrogen_bonds_accepted": 0, "angle_from_the_leaving_atom": 121}, {"atoms": "Si2–O13", "group": "OH₂", "length_ang": 1.715, "bond_order": 0.59, "charge": -0.74, "hydrogen_bonds_accepted": 0, "angle_from_the_leaving_atom": 123}], "imaginary_modes_counted_as_real_per_cm": ["38i", "21i"]}, {"point": "saddle 2", "what": "Between the two ends of its descents, H28 moves from O13 to O15.", "unstable_mode_per_cm": "220i", "that_mode_mostly_changes": ["O15–H28", "O13–H28"], "free_energy_at_25_C_kJ_per_mol": {"ωB97M-V": 10.9, "PBE0-D3(BJ)": 8.8, "r²SCAN-D4": 1.9, "LC-ωPBE-D3(BJ)": 8.8, "ωB97M-V in C-PCM": 15.4}, "energy_without_thermal_terms_by_ωB97M-V_kJ_per_mol": -57.8, "note": "By ωB97M-V, with the thermal terms, it lies under a neighbouring minimum, and so is no barrier from that side.", "centre": "Si2", "centre's_charge": 1.97, "centre's_neighbours": [{"atoms": "Si2–N5", "group": "N(Si)(Si), which leaves", "length_ang": 1.731, "bond_order": 0.74, "charge": -1.33, "hydrogen_bonds_accepted": 0}, {"atoms": "Si2–F1", "group": "F", "length_ang": 1.734, "bond_order": 0.46, "charge": -0.59, "hydrogen_bonds_accepted": 1, "angle_from_the_leaving_atom": 92}, {"atoms": "Si2–F3", "group": "F", "length_ang": 1.688, "bond_order": 0.51, "charge": -0.62, "hydrogen_bonds_accepted": 0, "angle_from_the_leaving_atom": 94}, {"atoms": "Si2–F4", "group": "F", "length_ang": 1.634, "bond_order": 0.61, "charge": -0.59, "hydrogen_bonds_accepted": 0, "angle_from_the_leaving_atom": 121}, {"atoms": "Si2–O13", "group": "OH₂", "length_ang": 1.711, "bond_order": 0.6, "charge": -0.75, "hydrogen_bonds_accepted": 0, "angle_from_the_leaving_atom": 122}], "other_changing_bonds": [{"atoms": "O13–H28", "length_ang": 1.139, "bond_order": 0.48}, {"atoms": "O15–H28", "length_ang": 1.284, "bond_order": 0.35}]}, {"point": "intermediate 2", "what": "an adduct", "molecules": "Si₃H₇NOF₃⁻ + C₂H₄O₂ + H₃O⁺ + 2 H₂O", "free_energy_at_25_C_kJ_per_mol": {"ωB97M-V": 12.0, "PBE0-D3(BJ)": 11.1, "r²SCAN-D4": 5.4, "LC-ωPBE-D3(BJ)": 10.5, "ωB97M-V in C-PCM": 24.1}, "energy_without_thermal_terms_by_ωB97M-V_kJ_per_mol": -70.2, "centre": "Si2", "centre's_charge": 1.95, "centre's_neighbours": [{"atoms": "Si2–N5", "group": "N(Si)(Si), which leaves", "length_ang": 1.741, "bond_order": 0.72, "charge": -1.34, "hydrogen_bonds_accepted": 0}, {"atoms": "Si2–F1", "group": "F", "length_ang": 1.763, "bond_order": 0.44, "charge": -0.6, "hydrogen_bonds_accepted": 1, "angle_from_the_leaving_atom": 91}, {"atoms": "Si2–F3", "group": "F", "length_ang": 1.701, "bond_order": 0.49, "charge": -0.63, "hydrogen_bonds_accepted": 0, "angle_from_the_leaving_atom": 93}, {"atoms": "Si2–F4", "group": "F", "length_ang": 1.639, "bond_order": 0.6, "charge": -0.6, "hydrogen_bonds_accepted": 0, "angle_from_the_leaving_atom": 120}, {"atoms": "Si2–O13", "group": "OH", "length_ang": 1.674, "bond_order": 0.68, "charge": -0.86, "hydrogen_bonds_accepted": 1, "angle_from_the_leaving_atom": 123}]}, {"point": "saddle 3", "what": "Between the two ends of its descents, H33 moves from O15 to N5.", "unstable_mode_per_cm": "996i", "that_mode_mostly_changes": ["N5–H33", "O15–H33"], "free_energy_at_25_C_kJ_per_mol": {"ωB97M-V": 31.7, "PBE0-D3(BJ)": 27.8, "r²SCAN-D4": 19.5, "LC-ωPBE-D3(BJ)": 26.1, "ωB97M-V in C-PCM": 36.4}, "energy_without_thermal_terms_by_ωB97M-V_kJ_per_mol": -39.6, "centre": "Si2", "centre's_charge": 1.97, "centre's_neighbours": [{"atoms": "Si2–N5", "group": "NH(Si)(Si), which leaves", "length_ang": 1.82, "bond_order": 0.58, "charge": -1.22, "hydrogen_bonds_accepted": 0}, {"atoms": "Si2–F1", "group": "F", "length_ang": 1.705, "bond_order": 0.49, "charge": -0.63, "hydrogen_bonds_accepted": 0, "angle_from_the_leaving_atom": 89}, {"atoms": "Si2–F3", "group": "F", "length_ang": 1.697, "bond_order": 0.5, "charge": -0.62, "hydrogen_bonds_accepted": 0, "angle_from_the_leaving_atom": 90}, {"atoms": "Si2–F4", "group": "F", "length_ang": 1.636, "bond_order": 0.61, "charge": -0.59, "hydrogen_bonds_accepted": 0, "angle_from_the_leaving_atom": 120}, {"atoms": "Si2–O8", "group": "OH", "length_ang": 1.656, "bond_order": 0.72, "charge": -0.87, "hydrogen_bonds_accepted": 1, "angle_from_the_leaving_atom": 118}], "other_changing_bonds": [{"atoms": "N5–H33", "length_ang": 1.284, "bond_order": 0.43}, {"atoms": "O15–H33", "length_ang": 1.241, "bond_order": 0.39}]}, {"point": "intermediate 3", "what": "an adduct", "molecules": "Si₃H₈NOF₃ + C₂H₄O₂ + 3 H₂O", "free_energy_at_25_C_kJ_per_mol": {"ωB97M-V": 11.7, "PBE0-D3(BJ)": 17.6, "r²SCAN-D4": 9.2, "LC-ωPBE-D3(BJ)": 12.2, "ωB97M-V in C-PCM": 20.7}, "energy_without_thermal_terms_by_ωB97M-V_kJ_per_mol": -69.6, "centre": "Si2", "centre's_charge": 1.99, "centre's_neighbours": [{"atoms": "Si2–N5", "group": "NH(Si)(Si), which leaves", "length_ang": 2.003, "bond_order": 0.42, "charge": -1.1, "hydrogen_bonds_accepted": 0}, {"atoms": "Si2–F1", "group": "F", "length_ang": 1.626, "bond_order": 0.6, "charge": -0.59, "hydrogen_bonds_accepted": 0, "angle_from_the_leaving_atom": 87}, {"atoms": "Si2–F3", "group": "F", "length_ang": 1.632, "bond_order": 0.59, "charge": -0.58, "hydrogen_bonds_accepted": 0, "angle_from_the_leaving_atom": 86}, {"atoms": "Si2–F4", "group": "F", "length_ang": 1.666, "bond_order": 0.56, "charge": -0.62, "hydrogen_bonds_accepted": 0, "angle_from_the_leaving_atom": 177}, {"atoms": "Si2–O8", "group": "OH", "length_ang": 1.64, "bond_order": 0.74, "charge": -0.9, "hydrogen_bonds_accepted": 1, "angle_from_the_leaving_atom": 87}]}, {"point": "saddle 4", "what": "Between the two ends of its descents, Si2–N5 breaks.", "unstable_mode_per_cm": "163i", "that_mode_mostly_changes": ["Si2–N5"], "free_energy_at_25_C_kJ_per_mol": {"ωB97M-V": 15.4, "PBE0-D3(BJ)": 20.5, "r²SCAN-D4": 11.4, "LC-ωPBE-D3(BJ)": 20.6, "ωB97M-V in C-PCM": 21.6}, "energy_without_thermal_terms_by_ωB97M-V_kJ_per_mol": -63.1, "centre": "Si2", "centre's_charge": 2.04, "centre's_neighbours": [{"atoms": "Si2–N5", "group": "NH(Si)(Si), which leaves", "length_ang": 2.365, "bond_order": 0.23, "charge": -1.14, "hydrogen_bonds_accepted": 0}, {"atoms": "Si2–F1", "group": "F", "length_ang": 1.606, "bond_order": 0.62, "charge": -0.57, "hydrogen_bonds_accepted": 0, "angle_from_the_leaving_atom": 81}, {"atoms": "Si2–F3", "group": "F", "length_ang": 1.607, "bond_order": 0.62, "charge": -0.57, "hydrogen_bonds_accepted": 0, "angle_from_the_leaving_atom": 82}, {"atoms": "Si2–F4", "group": "F", "length_ang": 1.636, "bond_order": 0.6, "charge": -0.6, "hydrogen_bonds_accepted": 0, "angle_from_the_leaving_atom": 176}, {"atoms": "Si2–O8", "group": "OH", "length_ang": 1.606, "bond_order": 0.81, "charge": -0.92, "hydrogen_bonds_accepted": 0, "angle_from_the_leaving_atom": 82}]}, {"point": "the products' complex", "molecules": "SiH₂O₂F₃⁻ + C₂H₄O₂ + Si₂H₈N⁺ + 2 H₂O", "free_energy_at_25_C_kJ_per_mol": {"ωB97M-V": -7.6, "PBE0-D3(BJ)": -6.8, "r²SCAN-D4": -13.0, "LC-ωPBE-D3(BJ)": -9.9, "ωB97M-V in C-PCM": -1.1}, "energy_without_thermal_terms_by_ωB97M-V_kJ_per_mol": -87.5, "centre": "Si2", "centre's_charge": 2.01, "centre's_neighbours": [{"atoms": "Si2–N5", "group": "NH₂(Si)(Si), which leaves", "length_ang": 3.864, "bond_order": 0, "charge": -0.97, "hydrogen_bonds_accepted": 0}, {"atoms": "Si2–F1", "group": "F", "length_ang": 1.707, "bond_order": 0.51, "charge": -0.65, "hydrogen_bonds_accepted": 0}, {"atoms": "Si2–F3", "group": "F", "length_ang": 1.686, "bond_order": 0.51, "charge": -0.65, "hydrogen_bonds_accepted": 0}, {"atoms": "Si2–F4", "group": "F", "length_ang": 1.639, "bond_order": 0.6, "charge": -0.6, "hydrogen_bonds_accepted": 0}, {"atoms": "Si2–O8", "group": "OH", "length_ang": 1.684, "bond_order": 0.66, "charge": -0.87, "hydrogen_bonds_accepted": 1}, {"atoms": "Si2–O15", "group": "OH", "length_ang": 1.675, "bond_order": 0.68, "charge": -0.88, "hydrogen_bonds_accepted": 1}]}], "barrier": {"at_25_C_kJ_per_mol": {"ωB97M-V": 41.2, "PBE0-D3(BJ)": 46.7, "r²SCAN-D4": 40.3, "LC-ωPBE-D3(BJ)": 46.7, "ωB97M-V in C-PCM": 45.7}, "range_over_the_methods_kJ_per_mol": 6.4, "that_range_as_percent_of_ωB97M-V's_barrier": 16, "by_ωB97M-V_it_runs": "from the separate reactants to saddle 1", "its_parts_by_ωB97M-V_kJ_per_mol": {"energy_in_a_vacuum": -37.4, "the_continuum": -2.3, "zero_point_energy": 15.1, "thermal_enthalpy": -5.3, "minus_T_times_entropy": 71.2}, "the_same_rise_by_the_structures'_B3LYP-D4_kJ_per_mol": 44.6}, "rates": [{"celsius": 25, "barrier_by_ωB97M-V_kJ_per_mol": 41.2, "log10_of_the_rate_per_second_with_1_mol_per_L_of_etchant": {"ωB97M-V": 5.6, "PBE0-D3(BJ)": 4.6, "r²SCAN-D4": 5.7, "LC-ωPBE-D3(BJ)": 4.6, "ωB97M-V in C-PCM": 4.8}, "log10_of_the_dilute_rate_constant_from_the_separate_reactants_by_ωB97M-V_L_per_mol_s": 5.6}, {"celsius": 80, "barrier_by_ωB97M-V_kJ_per_mol": 54.1, "log10_of_the_rate_per_second_with_1_mol_per_L_of_etchant": {"ωB97M-V": 4.9, "PBE0-D3(BJ)": 4.0, "r²SCAN-D4": 5.0, "LC-ωPBE-D3(BJ)": 4.1, "ωB97M-V in C-PCM": 4.2}}], "other_minima": [{"point": "intermediate 4", "what": "an adduct", "molecules": "Si₃H₁₀NO₂F₃ + C₂H₄O₂ + 2 H₂O", "free_energy_at_25_C_kJ_per_mol": {"ωB97M-V": 25.7, "PBE0-D3(BJ)": 37.2, "r²SCAN-D4": 25.1, "LC-ωPBE-D3(BJ)": 29.9, "ωB97M-V in C-PCM": 33.8}, "energy_without_thermal_terms_by_ωB97M-V_kJ_per_mol": -60.0, "centre": "Si2", "centre's_charge": 1.92, "centre's_neighbours": [{"atoms": "Si2–N5", "group": "N(Si)(Si), which leaves", "length_ang": 1.79, "bond_order": 0.64, "charge": -1.33, "hydrogen_bonds_accepted": 0}, {"atoms": "Si2–F1", "group": "F", "length_ang": 1.686, "bond_order": 0.51, "charge": -0.62, "hydrogen_bonds_accepted": 0, "angle_from_the_leaving_atom": 94}, {"atoms": "Si2–F3", "group": "F", "length_ang": 1.681, "bond_order": 0.53, "charge": -0.63, "hydrogen_bonds_accepted": 0, "angle_from_the_leaving_atom": 99}, {"atoms": "Si2–F4", "group": "F", "length_ang": 1.679, "bond_order": 0.51, "charge": -0.62, "hydrogen_bonds_accepted": 0, "angle_from_the_leaving_atom": 95}, {"atoms": "Si2–O8", "group": "OH₂", "length_ang": 1.865, "bond_order": 0.42, "charge": -0.7, "hydrogen_bonds_accepted": 0, "angle_from_the_leaving_atom": 95}, {"atoms": "Si2–O15", "group": "OH₂", "length_ang": 1.982, "bond_order": 0.36, "charge": -0.68, "hydrogen_bonds_accepted": 0, "angle_from_the_leaving_atom": 178}]}], "ways_into_side_wells": [{"from": "the reactants' complex", "to": "an adduct", "point": "saddle 5", "what": "Between the two ends of its descents, Si2–O12 forms and H27 moves from O11 to O13.", "unstable_mode_per_cm": "90i", "that_mode_mostly_changes": ["Si2–O12"], "free_energy_at_25_C_kJ_per_mol": {"ωB97M-V": 42.8, "PBE0-D3(BJ)": 48.7, "r²SCAN-D4": 43.3, "LC-ωPBE-D3(BJ)": 46.6, "ωB97M-V in C-PCM": 51.1}, "energy_without_thermal_terms_by_ωB97M-V_kJ_per_mol": -26.6, "centre": "Si2", "centre's_charge": 2.02, "centre's_neighbours": [{"atoms": "Si2–N5", "group": "N(Si)(Si), which leaves", "length_ang": 1.69, "bond_order": 0.81, "charge": -1.34, "hydrogen_bonds_accepted": 0}, {"atoms": "Si2–F1", "group": "F", "length_ang": 1.599, "bond_order": 0.64, "charge": -0.57, "hydrogen_bonds_accepted": 0, "angle_from_the_leaving_atom": 121}, {"atoms": "Si2–F3", "group": "F", "length_ang": 1.627, "bond_order": 0.59, "charge": -0.59, "hydrogen_bonds_accepted": 0, "angle_from_the_leaving_atom": 103}, {"atoms": "Si2–F4", "group": "F", "length_ang": 1.597, "bond_order": 0.64, "charge": -0.57, "hydrogen_bonds_accepted": 0, "angle_from_the_leaving_atom": 118}, {"atoms": "Si2–O12", "group": "O(C)", "length_ang": 2.405, "bond_order": 0.16, "charge": -0.57, "hydrogen_bonds_accepted": 0, "angle_from_the_leaving_atom": 85}], "other_changing_bonds": [{"atoms": "O11–H27", "length_ang": 1.046, "bond_order": 0.61}, {"atoms": "O13–H27", "length_ang": 1.476, "bond_order": 0.22}]}, {"from": "an adduct", "to": "an adduct", "point": "saddle 6", "what": "Between the two ends of its descents, H31 moves from O13 to N5.", "unstable_mode_per_cm": "950i", "that_mode_mostly_changes": ["N5–H31", "O13–H31"], "free_energy_at_25_C_kJ_per_mol": {"ωB97M-V": 66.0, "PBE0-D3(BJ)": 63.6, "r²SCAN-D4": 53.8, "LC-ωPBE-D3(BJ)": 62.5, "ωB97M-V in C-PCM": 76.5}, "energy_without_thermal_terms_by_ωB97M-V_kJ_per_mol": -4.2, "centre": "Si2", "centre's_charge": 1.98, "centre's_neighbours": [{"atoms": "Si2–N5", "group": "N(Si)(Si), which leaves", "length_ang": 1.876, "bond_order": 0.54, "charge": -1.24, "hydrogen_bonds_accepted": 1}, {"atoms": "Si2–F1", "group": "F", "length_ang": 1.675, "bond_order": 0.56, "charge": -0.62, "hydrogen_bonds_accepted": 0, "angle_from_the_leaving_atom": 178}, {"atoms": "Si2–F3", "group": "F", "length_ang": 1.639, "bond_order": 0.59, "charge": -0.58, "hydrogen_bonds_accepted": 0, "angle_from_the_leaving_atom": 89}, {"atoms": "Si2–F4", "group": "F", "length_ang": 1.633, "bond_order": 0.6, "charge": -0.58, "hydrogen_bonds_accepted": 0, "angle_from_the_leaving_atom": 92}, {"atoms": "Si2–O11", "group": "O(C)", "length_ang": 1.696, "bond_order": 0.6, "charge": -0.67, "hydrogen_bonds_accepted": 0, "angle_from_the_leaving_atom": 89}], "other_changing_bonds": [{"atoms": "N5–H31", "length_ang": 1.348, "bond_order": 0.38}, {"atoms": "O13–H31", "length_ang": 1.186, "bond_order": 0.45}]}, {"from": "an adduct", "to": "an adduct", "point": "saddle 7", "what": "Between the two ends of its descents, Si2–O13 forms.", "unstable_mode_per_cm": "75i", "that_mode_mostly_changes": ["Si2–O13"], "free_energy_at_25_C_kJ_per_mol": {"ωB97M-V": 61.4, "PBE0-D3(BJ)": 70.3, "r²SCAN-D4": 63.2, "LC-ωPBE-D3(BJ)": 63.9, "ωB97M-V in C-PCM": 67.2}, "energy_without_thermal_terms_by_ωB97M-V_kJ_per_mol": -18.3, "centre": "Si2", "centre's_charge": 1.98, "centre's_neighbours": [{"atoms": "Si2–N5", "group": "NH(Si)(Si), which leaves", "length_ang": 1.937, "bond_order": 0.48, "charge": -1.11, "hydrogen_bonds_accepted": 0}, {"atoms": "Si2–F1", "group": "F", "length_ang": 1.652, "bond_order": 0.58, "charge": -0.61, "hydrogen_bonds_accepted": 0, "angle_from_the_leaving_atom": 172}, {"atoms": "Si2–F3", "group": "F", "length_ang": 1.635, "bond_order": 0.59, "charge": -0.57, "hydrogen_bonds_accepted": 0, "angle_from_the_leaving_atom": 87}, {"atoms": "Si2–F4", "group": "F", "length_ang": 1.621, "bond_order": 0.59, "charge": -0.58, "hydrogen_bonds_accepted": 0, "angle_from_the_leaving_atom": 92}, {"atoms": "Si2–O12", "group": "O(C)", "length_ang": 1.698, "bond_order": 0.6, "charge": -0.68, "hydrogen_bonds_accepted": 0, "angle_from_the_leaving_atom": 85}, {"atoms": "Si2–O13", "group": "OH₂", "length_ang": 3.073, "bond_order": 0.05, "charge": -0.77, "hydrogen_bonds_accepted": 1, "angle_from_the_leaving_atom": 86}]}, {"from": "intermediate 3", "to": "an adduct", "point": "saddle 8", "what": "Between the two ends of its descents, Si2–O12 forms, H22 moves from O14 to O8, H23 moves from O8 to O13, H31 moves from O15 to O14 and H32 moves from O12 to O15.", "unstable_mode_per_cm": "195i", "that_mode_mostly_changes": ["O15–H32", "O12–H32"], "free_energy_at_25_C_kJ_per_mol": {"ωB97M-V": 38.8, "PBE0-D3(BJ)": 46.4, "r²SCAN-D4": 32.0, "LC-ωPBE-D3(BJ)": 37.2, "ωB97M-V in C-PCM": 44.8}, "energy_without_thermal_terms_by_ωB97M-V_kJ_per_mol": -40.7, "centre": "Si2", "centre's_charge": 1.92, "centre's_neighbours": [{"atoms": "Si2–N5", "group": "NH(Si)(Si), which leaves", "length_ang": 1.964, "bond_order": 0.46, "charge": -1.09, "hydrogen_bonds_accepted": 0}, {"atoms": "Si2–F1", "group": "F", "length_ang": 1.664, "bond_order": 0.54, "charge": -0.61, "hydrogen_bonds_accepted": 0, "angle_from_the_leaving_atom": 90}, {"atoms": "Si2–F3", "group": "F", "length_ang": 1.669, "bond_order": 0.54, "charge": -0.62, "hydrogen_bonds_accepted": 0, "angle_from_the_leaving_atom": 87}, {"atoms": "Si2–F4", "group": "F", "length_ang": 1.669, "bond_order": 0.52, "charge": -0.61, "hydrogen_bonds_accepted": 0, "angle_from_the_leaving_atom": 88}, {"atoms": "Si2–O12", "group": "OH(C)", "length_ang": 2.127, "bond_order": 0.26, "charge": -0.54, "hydrogen_bonds_accepted": 0, "angle_from_the_leaving_atom": 84}, {"atoms": "Si2–O13", "group": "OH", "length_ang": 1.699, "bond_order": 0.65, "charge": -0.88, "hydrogen_bonds_accepted": 1, "angle_from_the_leaving_atom": 171}], "other_changing_bonds": [{"atoms": "O12–H32", "length_ang": 1.128, "bond_order": 0.5}, {"atoms": "O14–H31", "length_ang": 1.624, "bond_order": 0.15}, {"atoms": "O15–H32", "length_ang": 1.307, "bond_order": 0.33}]}, {"from": "intermediate 1", "to": "intermediate 4", "point": "saddle 9", "what": "Between the two ends of its descents, Si2–O15 forms.", "unstable_mode_per_cm": "65i", "that_mode_mostly_changes": ["Si2–O15"], "free_energy_at_25_C_kJ_per_mol": {"ωB97M-V": 34.9, "PBE0-D3(BJ)": 41.7, "r²SCAN-D4": 33.2, "LC-ωPBE-D3(BJ)": 37.1, "ωB97M-V in C-PCM": 43.5}, "energy_without_thermal_terms_by_ωB97M-V_kJ_per_mol": -36.5, "centre": "Si2", "centre's_charge": 1.96, "centre's_neighbours": [{"atoms": "Si2–N5", "group": "N(Si)(Si), which leaves", "length_ang": 1.737, "bond_order": 0.71, "charge": -1.34, "hydrogen_bonds_accepted": 0}, {"atoms": "Si2–F1", "group": "F", "length_ang": 1.669, "bond_order": 0.54, "charge": -0.61, "hydrogen_bonds_accepted": 0, "angle_from_the_leaving_atom": 99}, {"atoms": "Si2–F3", "group": "F", "length_ang": 1.702, "bond_order": 0.5, "charge": -0.59, "hydrogen_bonds_accepted": 1, "angle_from_the_leaving_atom": 98}, {"atoms": "Si2–F4", "group": "F", "length_ang": 1.646, "bond_order": 0.59, "charge": -0.6, "hydrogen_bonds_accepted": 0, "angle_from_the_leaving_atom": 109}, {"atoms": "Si2–O8", "group": "OH₂", "length_ang": 1.767, "bond_order": 0.52, "charge": -0.71, "hydrogen_bonds_accepted": 0, "angle_from_the_leaving_atom": 108}, {"atoms": "Si2–O15", "group": "OH₂", "length_ang": 2.873, "bond_order": 0.07, "charge": -0.78, "hydrogen_bonds_accepted": 0, "angle_from_the_leaving_atom": 179}]}], "net_reaction": {"about": "That bond's reaction with the neutral reagent, between separate molecules in the continuum with no explicit water, each at 1 mol/L but for water, which is pure. Against eight measured equilibria, ωB97M-V's net reactions are 28 kJ/mol (109%) too favourable for the four in which HF replaces a borate's OH, and 6 (47%) off on average for the rest.", "smiles": "F[Si](F)(F)N([SiH3])[SiH3] + O >> O[Si](F)(F)F + [SiH3]N[SiH3]", "free_energy_at_25_C_kJ_per_mol": {"ωB97M-V": -38.2, "PBE0-D3(BJ)": -36.5, "r²SCAN-D4": -42.2, "LC-ωPBE-D3(BJ)": -33.6, "CCSD(T)": -39.1, "ωB97M-V in C-PCM": -42.2}, "energy_without_thermal_terms_by_ωB97M-V_kJ_per_mol": -18.8}, "other_saddles_or_held_points": {"about": "These are the structures' own B3LYP-D4 energies, with no thermal terms, above the reactants' complex. None is on the paths above.", "list": [{"between": ["the products' complex", "an adduct"], "is_a_saddle": true, "energy_kJ_per_mol": -24.4, "changing_bonds_ang": ["Si–N 2.67"]}, {"between": ["intermediate 4", "an adduct"], "is_a_saddle": true, "energy_kJ_per_mol": 10.8, "changing_bonds_ang": ["N–H 1.38", "O–H 1.04", "O–H 1.17", "O–H 1.46"]}, {"between": ["intermediate 1", "an adduct"], "is_a_saddle": true, "energy_kJ_per_mol": 11.2, "changing_bonds_ang": ["Si–O 2.75"]}, {"between": ["the reactants' complex", "intermediate 2"], "is_a_saddle": true, "energy_kJ_per_mol": 20.4, "changing_bonds_ang": ["Si–O 2.32"]}, {"between": ["an adduct", "an adduct"], "is_a_saddle": true, "energy_kJ_per_mol": 22.6, "changing_bonds_ang": ["Si–O 2.58"]}]}, "starts_in_the_search": 8121, "series": ["Si–N(SiH₃)₂, with NH₂ or F on the centre, in which what changes is the number of F groups on the centre", "SiF₃ bound to N, in which what changes is the group that leaves", "SiF₃ bound to SiH₃ through a bridge, in which what changes is the bridge", "SiF₃–N(SiH₃)₂ with each etchant"], "structures_ang": {"the separate cluster": ["F -1.927 -1.935 0.408", "Si -1.650 -0.385 0.175", "F -2.467 0.034 -1.125", "F -2.358 0.335 1.406", "N -0.030 0.000 -0.006", "Si 1.137 -0.373 1.275", "Si 0.601 0.782 -1.466", "H 1.771 0.876 1.752", "H 2.174 -1.291 0.753", "H 0.373 -1.018 2.368", "H 2.046 0.982 -1.212", "H 0.401 -0.089 -2.646", "H -0.073 2.082 -1.682"], "the reactants' complex": ["F -0.383 1.346 -0.675", "Si -0.734 1.865 0.787", "F 0.121 3.184 1.030", "F -2.241 2.380 0.629", "N -0.650 0.752 2.040", "Si -2.029 -0.298 2.429", "Si 0.722 0.547 3.137", "O 1.865 -0.756 -2.924", "C -2.909 -1.560 -1.493", "C -1.410 -1.487 -1.533", "O -0.790 -1.211 -2.562", "O -0.830 -1.714 -0.375", "O 1.744 -1.464 -0.242", "O 2.527 1.783 -2.098", "O 2.182 1.124 0.529", "H -1.510 -1.653 2.719", "H -2.720 0.219 3.634", "H -2.962 -0.314 1.287", "H 0.119 0.190 4.446", "H 1.602 -0.564 2.721", "H 1.476 1.810 3.266", "H 0.187 -1.598 -0.387", "H 0.894 -0.940 -2.859", "H -3.249 -2.339 -0.796", "H -3.311 -1.731 -2.499", "H -3.284 -0.592 -1.120", "H 2.996 1.346 1.005", "H 2.022 -1.367 -1.178", "H 1.930 -0.574 0.146", "H 1.865 2.410 -2.427", "H 2.275 0.912 -2.491", "H 2.164 -1.159 -3.752", "H 2.322 1.454 -0.395"], "saddle 1": ["F -0.571 1.498 -0.625", "Si -0.557 1.849 0.938", "F 0.146 3.249 1.268", "F -2.108 2.347 1.041", "N -0.515 0.612 2.091", "Si -2.011 -0.246 2.474", "Si 0.873 0.152 3.064", "O 1.682 1.334 0.487", "C -2.878 -1.747 -1.446", "C -1.396 -1.536 -1.554", "O -0.862 -1.103 -2.577", "O -0.729 -1.829 -0.458", "O 1.826 -1.335 -0.434", "O 2.188 2.004 -2.029", "O 1.740 -0.490 -3.058", "H -1.628 -1.610 2.907", "H -2.739 0.418 3.582", "H -2.879 -0.321 1.284", "H 0.344 -0.250 4.390", "H 1.609 -0.995 2.486", "H 1.784 1.305 3.234", "H 0.269 -1.623 -0.514", "H 2.350 1.777 1.035", "H -3.314 -0.836 -1.002", "H -3.113 -2.589 -0.782", "H -3.315 -1.896 -2.440", "H 0.784 -0.730 -2.961", "H 2.036 -1.134 -1.372", "H 1.882 -0.464 0.013", "H 3.113 2.255 -2.173", "H 2.075 1.142 -2.501", "H 1.887 1.628 -0.453", "H 2.028 -0.836 -3.915"], "intermediate 1": ["F 2.130 -0.224 -0.633", "Si 1.915 0.473 0.937", "F 1.617 1.001 2.511", "F 3.134 -0.474 1.472", "N 2.231 2.067 0.341", "Si 2.273 3.401 1.477", "Si 2.481 2.331 -1.373", "O -3.555 -1.123 2.296", "C -1.294 -2.387 -3.209", "C -0.471 -1.679 -2.183", "O 0.737 -1.345 -2.583", "O -0.870 -1.441 -1.037", "O 0.344 -0.215 0.944", "O -3.420 -2.159 -0.203", "O -1.268 0.101 2.741", "H 2.673 4.615 0.726", "H 3.273 3.192 2.552", "H 0.951 3.671 2.093", "H 2.623 3.792 -1.585", "H 3.715 1.683 -1.879", "H 1.329 1.871 -2.184", "H -4.304 -0.508 2.306", "H -3.546 -1.514 1.382", "H -2.358 -2.329 -2.952", "H -1.105 -1.975 -4.209", "H -0.986 -3.446 -3.216", "H 1.251 -0.912 -1.853", "H -0.388 -0.083 1.774", "H -0.058 -0.687 0.152", "H -2.516 -1.948 -0.532", "H -3.471 -3.127 -0.215", "H -0.923 -0.256 3.575", "H -2.143 -0.369 2.569"], "saddle 2": ["F 2.210 -0.235 -0.157", "Si 1.679 0.818 1.114", "F 1.080 1.708 2.417", "F 2.794 0.122 2.086", "N 2.065 2.228 0.187", "Si 1.552 3.795 0.780", "Si 2.934 2.078 -1.326", "O -3.730 -1.059 2.085", "C -0.677 -2.977 -2.829", "C -0.055 -2.064 -1.822", "O 1.190 -1.728 -2.084", "O -0.642 -1.664 -0.810", "O 0.154 0.048 1.024", "O -3.207 -2.490 -0.153", "O -1.776 0.668 2.351", "H 1.862 4.793 -0.273", "H 2.266 4.208 2.013", "H 0.091 3.847 1.025", "H 3.270 3.446 -1.789", "H 4.208 1.336 -1.166", "H 2.129 1.429 -2.389", "H -4.582 -0.618 1.944", "H -3.574 -1.602 1.267", "H -0.254 -3.985 -2.684", "H -1.763 -3.017 -2.693", "H -0.420 -2.651 -3.847", "H 1.566 -1.151 -1.369", "H -0.746 0.331 1.660", "H -0.078 -0.618 0.309", "H -2.293 -2.242 -0.422", "H -3.172 -3.446 0.005", "H -1.547 0.688 3.294", "H -2.532 0.004 2.253"], "intermediate 2": ["F 2.199 -0.323 -0.533", "Si 1.847 0.187 1.118", "F 1.562 0.595 2.744", "F 3.371 -0.274 1.507", "N 1.550 1.814 0.575", "Si 1.549 3.112 1.740", "Si 1.186 2.125 -1.103", "O -1.718 -0.531 2.064", "C -0.784 -2.953 -3.218", "C -0.032 -2.277 -2.116", "O 1.087 -1.692 -2.499", "O -0.407 -2.254 -0.942", "O 0.640 -0.969 1.210", "O -2.846 -2.034 0.313", "O -2.234 1.943 1.520", "H 1.607 4.392 0.987", "H 2.729 3.068 2.634", "H 0.318 3.156 2.574", "H 0.604 3.489 -1.189", "H 2.376 2.094 -1.989", "H 0.173 1.179 -1.627", "H -1.932 0.444 1.845", "H -2.243 -1.125 1.409", "H -1.055 -2.206 -3.980", "H -0.131 -3.695 -3.704", "H -1.685 -3.438 -2.827", "H 1.517 -1.217 -1.738", "H -2.064 2.142 0.584", "H 0.405 -1.449 0.381", "H -2.056 -2.266 -0.229", "H -3.178 -2.875 0.666", "H -1.625 2.520 2.011", "H -0.731 -0.679 1.811"], "saddle 3": ["F -0.676 -2.512 0.266", "Si 0.659 -1.852 -0.563", "F 1.966 -1.241 -1.456", "F 1.104 -3.365 -0.996", "N -0.506 -0.923 -1.608", "Si -1.975 -1.852 -2.077", "Si 0.197 0.128 -2.888", "O 1.243 -1.117 0.803", "C 2.699 3.470 0.918", "C 1.858 2.228 0.887", "O 0.628 2.249 0.965", "O 2.553 1.118 0.763", "O -2.668 -0.471 2.018", "O -0.177 -1.147 3.070", "O -1.382 0.787 0.030", "H -3.032 -1.644 -1.068", "H -1.646 -3.281 -2.241", "H -2.416 -1.304 -3.381", "H -0.953 0.845 -3.485", "H 1.098 1.120 -2.273", "H 0.858 -0.675 -3.936", "H -3.307 0.051 2.530", "H 0.697 -1.174 1.636", "H 3.471 3.377 1.697", "H 3.218 3.571 -0.048", "H 2.077 4.353 1.100", "H -1.878 0.347 0.774", "H 1.981 0.277 0.762", "H -3.166 -1.238 1.691", "H -1.088 -0.892 2.799", "H 0.126 -0.428 3.645", "H -0.603 1.264 0.431", "H -0.961 -0.071 -0.763"], "intermediate 3": ["F -1.545 -0.684 -0.162", "Si -0.334 -1.421 -0.959", "F -0.376 -3.052 -0.967", "F -1.161 -1.352 -2.404", "N 0.590 -1.597 0.810", "Si 2.356 -1.982 0.656", "Si -0.257 -2.694 1.977", "O 0.966 -0.563 -1.470", "C -2.355 1.898 1.851", "C -0.917 1.662 1.505", "O -0.176 0.899 2.121", "O -0.494 2.366 0.464", "O -1.468 2.197 -2.258", "O 0.574 0.941 -3.619", "O 1.902 1.798 -0.332", "H 2.753 -2.641 1.922", "H 3.105 -0.725 0.487", "H 2.531 -2.914 -0.472", "H -1.711 -2.623 1.748", "H 0.092 -2.235 3.337", "H 0.263 -4.056 1.739", "H 0.874 -0.096 -2.352", "H 0.520 -0.644 1.219", "H -2.977 1.772 0.952", "H -2.477 2.938 2.192", "H -2.679 1.208 2.639", "H 1.705 0.906 -0.698", "H -1.241 2.233 -1.308", "H 0.480 2.163 0.241", "H 1.301 1.569 -3.747", "H 2.548 1.648 0.376", "H -0.148 1.462 -3.186", "H -2.245 1.620 -2.304"], "saddle 4": ["F -1.900 -0.734 -0.327", "Si -0.818 -1.373 -1.328", "F -0.890 -2.977 -1.384", "F -1.656 -1.093 -2.705", "N 0.267 -1.831 0.723", "Si 1.976 -2.215 0.423", "Si -0.651 -2.967 1.726", "O 0.568 -0.619 -1.629", "C -2.196 1.178 2.200", "C -1.075 1.539 1.273", "O 0.068 1.096 1.405", "O -1.410 2.388 0.323", "O 0.482 3.069 -1.401", "O 0.696 1.259 -3.455", "O 2.357 2.027 0.195", "H 2.501 -2.991 1.577", "H 2.750 -0.966 0.295", "H 2.089 -3.056 -0.786", "H -2.101 -2.788 1.509", "H -0.336 -2.752 3.159", "H -0.233 -4.330 1.328", "H 0.602 0.034 -2.395", "H 0.207 -0.878 1.114", "H -2.272 1.970 2.964", "H -1.980 0.227 2.701", "H -3.152 1.131 1.664", "H 2.829 1.281 -0.204", "H 1.305 2.802 -0.909", "H -0.647 2.630 -0.293", "H 0.563 2.014 -2.832", "H 1.584 1.623 0.656", "H -0.070 1.277 -4.050", "H 0.543 4.027 -1.539"], "the products' complex": ["F -2.606 2.342 -2.241", "Si -2.341 0.750 -1.685", "F -2.086 -0.825 -1.139", "F -3.465 0.204 -2.745", "N 1.058 -0.994 -1.101", "Si 2.577 -0.172 -0.530", "Si 1.147 -2.253 -2.411", "O -2.831 1.179 -0.133", "C -0.302 2.570 1.424", "C -0.331 1.255 2.150", "O -1.309 0.411 1.847", "O 0.505 0.932 2.988", "O -0.153 -2.143 1.081", "O 1.599 -1.625 3.142", "O -0.733 0.811 -2.154", "H 3.258 0.329 -1.740", "H 2.153 0.916 0.368", "H 3.370 -1.205 0.162", "H 2.197 -3.206 -1.999", "H 1.509 -1.538 -3.650", "H -0.183 -2.880 -2.486", "H -3.085 2.110 -0.038", "H 0.511 -2.122 1.812", "H -0.104 2.381 0.357", "H -1.280 3.069 1.494", "H 0.486 3.211 1.835", "H -1.914 0.744 1.108", "H 0.379 -0.256 -1.442", "H 1.192 -0.733 3.211", "H 1.394 -2.062 3.982", "H -0.758 -1.415 1.318", "H 0.582 -1.437 -0.253", "H -0.437 1.652 -2.533"], "intermediate 4": ["F 1.551 -1.058 1.487", "Si 1.009 0.525 1.277", "F 2.446 1.169 1.866", "F 0.461 2.029 0.769", "N 0.069 0.534 2.801", "Si -0.954 1.885 3.139", "Si 0.196 -0.819 3.867", "O -0.375 -0.187 0.250", "C -1.723 1.615 -4.197", "C -1.002 0.815 -3.155", "O -0.172 -0.079 -3.652", "O -1.169 0.984 -1.946", "O 1.304 -1.539 -2.015", "O -0.357 -2.815 -0.261", "O 1.989 0.483 -0.445", "H -0.216 3.169 3.270", "H -2.017 2.085 2.117", "H -1.645 1.652 4.435", "H -0.349 -2.080 3.295", "H -0.589 -0.537 5.098", "H 1.592 -1.094 4.301", "H -0.622 0.239 -0.626", "H -0.405 -1.175 0.136", "H -2.431 2.309 -3.730", "H -2.251 0.935 -4.883", "H -0.986 2.176 -4.795", "H -0.019 -3.396 0.440", "H 1.823 -0.308 -1.036", "H 0.781 -2.170 -1.466", "H -1.180 -3.226 -0.569", "H 0.328 -0.607 -2.955", "H 2.949 0.548 -0.317", "H 1.962 -2.063 -2.499"], "saddle 5": ["F 1.181 -1.364 -2.535", "Si 1.856 -2.249 -1.387", "F 1.841 -3.674 -2.171", "F 3.433 -2.007 -1.316", "N 1.036 -2.607 0.047", "Si 1.388 -1.881 1.612", "Si -0.157 -3.910 0.045", "O -3.712 1.286 -0.453", "C 1.761 2.273 0.058", "C 1.312 0.931 -0.440", "O 0.073 0.803 -0.840", "O 2.073 -0.044 -0.451", "O -1.457 2.801 -0.762", "O -1.030 4.320 1.495", "O -2.104 -0.953 -0.294", "H 0.567 -0.681 1.883", "H 1.031 -2.915 2.616", "H 2.827 -1.572 1.744", "H -0.847 -3.946 -1.263", "H 0.477 -5.224 0.309", "H -1.133 -3.624 1.120", "H -4.271 1.222 -1.242", "H -2.078 -1.240 0.632", "H 1.436 3.070 -0.627", "H 1.281 2.457 1.032", "H 2.850 2.289 0.180", "H -0.503 1.675 -0.788", "H -2.335 2.355 -0.653", "H -1.323 3.351 0.048", "H -3.218 0.430 -0.414", "H -0.290 3.936 1.993", "H -0.728 5.213 1.266", "H -1.239 -0.522 -0.442"], "saddle 6": ["F 2.265 1.169 -2.065", "Si 0.928 0.174 -1.909", "F 1.933 -1.105 -1.709", "F 0.437 0.565 -3.416", "N -0.530 -0.984 -1.676", "Si -0.290 -2.637 -2.305", "Si -2.131 -0.327 -2.104", "O -1.583 0.412 2.308", "C 0.101 3.055 0.723", "C 0.819 1.793 0.363", "O 0.307 1.166 -0.682", "O 1.782 1.349 0.984", "O -0.589 -1.488 0.804", "O 1.951 -1.385 1.538", "O 0.687 1.192 3.659", "H 0.379 -2.611 -3.624", "H -1.641 -3.232 -2.459", "H 0.482 -3.442 -1.336", "H -2.140 1.140 -1.943", "H -2.461 -0.681 -3.504", "H -3.131 -0.941 -1.199", "H -0.811 0.697 2.860", "H 1.278 1.295 2.887", "H -0.981 2.866 0.766", "H 0.463 3.453 1.677", "H 0.274 3.791 -0.080", "H 0.369 -1.535 1.107", "H -2.235 0.069 2.938", "H -1.013 -0.755 1.357", "H 2.072 -0.440 1.301", "H -0.577 -1.204 -0.347", "H 2.518 -1.875 0.922", "H 1.068 0.458 4.165"], "saddle 7": ["F 2.833 0.566 -0.215", "Si 1.519 -0.302 -0.712", "F 1.694 0.293 -2.225", "F 2.231 -1.758 -0.651", "N -0.156 -1.069 -1.312", "Si -0.642 -2.585 -0.427", "Si -0.324 -1.265 -3.115", "O -2.417 1.094 1.930", "C 2.133 -0.694 2.506", "C 0.972 0.114 2.014", "O 0.256 0.783 2.751", "O 0.677 0.056 0.719", "O 0.100 2.409 -0.990", "O -2.136 0.846 -0.737", "O 0.265 3.524 1.547", "H -0.104 -3.713 -1.215", "H -0.092 -2.563 0.938", "H -2.118 -2.602 -0.415", "H 0.879 -1.944 -3.627", "H -1.510 -2.135 -3.297", "H -0.566 0.057 -3.716", "H -1.485 1.011 2.230", "H -2.885 0.360 2.357", "H 3.060 -0.318 2.051", "H 2.201 -0.633 3.598", "H 2.009 -1.741 2.191", "H 0.222 3.198 0.619", "H -0.788 1.987 -1.023", "H 0.184 2.906 -1.816", "H -2.985 0.860 -1.203", "H -0.897 -0.365 -1.061", "H -2.339 0.913 0.235", "H 0.209 2.709 2.075"], "saddle 8": ["F -2.117 -0.774 -1.688", "Si -0.916 -0.665 -0.542", "F -1.547 -1.820 0.483", "F -0.128 0.616 -1.266", "N -1.978 0.650 0.459", "Si -3.770 0.450 0.252", "Si -1.439 2.372 0.275", "O 1.505 -1.289 -3.530", "C 1.660 -0.466 3.108", "C 0.397 -0.317 2.314", "O -0.707 -0.156 2.823", "O 0.527 -0.351 0.989", "O 0.203 -1.746 -1.225", "O 3.116 0.507 -2.303", "O 2.823 -0.323 0.178", "H -4.136 -0.975 0.238", "H -4.387 1.123 1.417", "H -4.153 1.148 -0.990", "H -2.317 3.151 1.182", "H -1.672 2.808 -1.112", "H -0.040 2.499 0.713", "H 2.524 -0.083 -2.841", "H 0.966 -1.487 -2.719", "H 1.427 -0.491 4.179", "H 2.327 0.383 2.892", "H 2.186 -1.384 2.808", "H -1.773 0.397 1.451", "H 0.875 -0.936 -4.176", "H 0.075 -2.670 -0.970", "H 2.765 1.403 -2.422", "H 2.913 0.002 -0.774", "H 1.586 -0.361 0.601", "H 3.205 -1.215 0.198"], "saddle 9": ["F 2.624 -1.202 0.842", "Si 1.838 0.255 0.625", "F 1.193 1.664 -0.079", "F 3.269 1.053 0.785", "N 0.976 0.325 2.130", "Si 0.099 1.770 2.558", "Si 0.993 -1.072 3.175", "O 0.825 -0.611 -0.536", "C -3.143 1.777 -2.250", "C -1.819 1.431 -1.652", "O -1.069 2.471 -1.345", "O -1.441 0.274 -1.450", "O -2.263 -2.411 -1.449", "O 0.194 -3.055 -0.474", "O 3.235 0.180 -1.885", "H 0.951 2.979 2.441", "H -1.107 1.970 1.715", "H -0.343 1.650 3.968", "H 0.542 -2.294 2.465", "H 0.056 -0.822 4.297", "H 2.337 -1.339 3.748", "H -0.014 -0.183 -0.892", "H 0.661 -1.634 -0.468", "H -3.685 0.868 -2.535", "H -2.992 2.426 -3.126", "H -3.728 2.350 -1.513", "H 0.096 -3.348 0.446", "H 3.080 -0.702 -2.256", "H -2.125 -1.446 -1.563", "H -0.732 -2.940 -0.818", "H -0.223 2.188 -0.917", "H 4.176 0.177 -1.651", "H -2.462 -2.746 -2.336"]}, "run_times": ["search by a learned potential (OrbMol-v2) plus a model of solvation (33 atoms): 1,255 s on 32 vCPUs (AMD EPYC).", "convergence of saddles, with the descents to their ends, by B3LYP-D4 in C-PCM water, in PySCF, 15 runs (33 atoms): 492 to 1,478 s each on 16 vCPUs (AMD EPYC, Intel Xeon).", "relaxation of the lowest candidates by B3LYP-D4 in C-PCM water, in PySCF, 7 runs (33 atoms): 78 to 812 s each on 16 vCPUs (AMD EPYC, Intel Xeon).", "vibrations by B3LYP-D4 in C-PCM water, in PySCF, 16 runs (33 atoms): 785 to 1,795 s each on 32 vCPUs (AMD EPYC, Intel Xeon).", "def2-TZVPD single points in PySCF, in four functionals in SMD water, and in ωB97M-V also in C-PCM and a vacuum, 18 runs (33 atoms): 818 to 1,426 s each on 8 vCPUs (AMD EPYC, Intel Xeon).", "search by a learned potential (OrbMol-v2) plus a model of solvation, 3 runs (13 to 20 atoms): 105 to 767 s each on 16 vCPUs (AMD EPYC).", "relaxation of the lowest candidates by B3LYP-D4 in C-PCM water, in PySCF, 5 runs (3 to 20 atoms): 16 to 275 s each on 4 vCPUs (AMD EPYC, Intel Xeon).", "vibrations by B3LYP-D4 in C-PCM water, in PySCF, 2 runs (13 to 20 atoms): 154 to 231 s each on 16 vCPUs (AMD EPYC, Intel Xeon).", "search by a learned potential (OrbMol-v2) plus a model of solvation, 3 runs (3 to 10 atoms): 10 to 133 s each on 4 vCPUs (AMD EPYC).", "vibrations by B3LYP-D4 in C-PCM water, in PySCF, 3 runs (3 to 10 atoms): 7 to 86 s each on 4 vCPUs (AMD EPYC).", "def2-TZVPD single points in PySCF, in four functionals in SMD water, and in ωB97M-V also in C-PCM and a vacuum, 5 runs (3 to 20 atoms): 18 to 510 s each on 4 vCPUs (AMD EPYC)."]}